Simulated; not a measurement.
{"formula": "Eu(CH3ON)2(HCO2)3", "space_group": "C2", "property": "lattice thermal conductivity", "of": {"temperature_K": 600}, "method": {"name": "the phonons' Boltzmann equation with three-phonon, four-phonon and isotope scattering but none by spins, and wave-like tunnelling between branches, on forces from r²SCAN", "program": "The DFT code, phono3py 4.13 and FourPhonon 1.3, with our own scripts for the force constants", "known_error": "In our tests near 300 K, some in PBEsol, crystals that were too anharmonic for this method or had imaginary modes came out at 0.3 to 4 times the measured value."}, "notes": ["The forces are those of the ferromagnetic state that was calculated, at 0 K. Heat that the spins carry is left out, and so is their scattering of phonons. That scattering would lower the lattice's part, above all where the spins are disordered. In our test at 300 K, MnF₂, MnO and MnTe, and NiO and Fe₂O₃ with a U, came out at 0.7 to 1.4 times their measured conductivities, but Cr₂O₃ at 3.4 times.", "An element's sites are numbered in the order in which the structure lists them.", "Wavevectors q are in the reciprocal axes of the conventional cell.", "The remaining notes are on the crystal's structure and ground state.", "r²SCAN puts Eu's filled 4f levels too high, which narrows the gap of a compound of divalent Eu or closes it, and its volume can be 5% too small. It also binds trivalent Eu too weakly, by about 0.6 eV for each Eu atom beyond its usual error, in our test against measurement.", "Beside the open 4f shell of trivalent Ce, Eu or Yb, the gap in r²SCAN usually opens at the 4f levels, and was 4 to 8 times too narrow in our tests on five oxides.", "r²SCAN can choose the wrong magnetic order, or give one to a crystal that really has none."], "caution": "Some of these results are doubtful; see the notes after them.", "values": {"conductivity_W_per_m_K": null}, "structure": {"cell": {"a": 11.521, "b": 7.176, "c": 6.582, "beta": 108.89}, "sites": [["N", "4c", 0.1499, 0, 0.9699], ["H", "2a", 0, 0.5902, 0], ["H", "4c", 0.0132, 0.9682, 0.6871], ["H", "4c", 0.123, 0.1345, 0.9692], ["H", "4c", 0.1941, 0.1663, 0.3824], ["H", "4c", 0.2172, 0.9455, 0.0975], ["Eu", "2b", 0, 0.5179, 0.5], ["C", "2a", 0, 0.4378, 0], ["C", "4c", 0.0892, 0.8959, 0.8057], ["C", "4c", 0.2435, 0.2309, 0.5386], ["O", "4c", 0.0052, 0.3554, 0.8338], ["O", "4c", 0.1129, 0.7297, 0.7813], ["O", "4c", 0.1453, 0.6953, 0.3754], ["O", "4c", 0.182, 0.3367, 0.6182]], "relaxed_in": "r²SCAN", "starting_structure": "a measured one from the Crystallography Open Database"}, "ground_state": {"method": "r²SCAN", "program": "dft", "energy_above_hull_meV_per_atom": 128, "magnetic_order": "ferromagnetic", "kind_of_order_is_decided_in_this_method": false}, "notes_on_the_results": {"notes": ["The conductivity isn't settled, since at 600 K the calculated widths of its phonons are on average 86.6% of their frequencies, counting none as over 100%, and we trust this perturbation theory only up to 8%. Without four-phonon scattering, whose calculated rates are unsure once they are so high, the mean width would be 17.6%. The fitted force constants give no imaginary phonon.", "The solution itself came to 2.93 W/(m K), as a mean over directions. That and the figures below may be far off, and count as no values. In our tests, crystals that were too anharmonic mostly came out at 0.4 to 0.9 times their measured conductivities, but CuI at 4 times. The force constants were fitted to the forces in 142 randomly displaced supercells, with Born charges found by perturbation theory with PBEsol+U, on the crystal as relaxed in that, with a U of 8.8 eV on Eu.", "By direction, the solution came to 1.97 W/(m K) along a, 3.66 along b and 2.28 along c, and its principal values are 1.18, 3.66 and 3.96. The lowest lies 32° from a.", "The heat capacity is 2.71 MJ/(m³ K). In displacements as large as classical thermal motion's, the cubic forces are 21% of the harmonic ones. The strongest bonds set that figure, which says little of a loosely held atom. Over all the modes, most of which carry little heat, the phonons' widths are on average 86.6% of their frequencies, and would be 17.6% without four-phonon scattering. Four-phonon collisions make 95% of the scattering of those that carry the heat.", "Half of the heat is carried by phonons below 35 cm⁻¹, and nine tenths below 1397, in a spectrum that reaches 3556 and whose widest gap runs from 1737 to 2968. Half is carried by free paths of over 0.09 nm, in modes that hold 0.32% of the heat capacity. Half is carried by phonons that are faster than 2.0 km/s, and half by those that live longer than 0.03 ps. These medians follow whichever modes still carry the heat, so more scattering can raise them. Those figures are of the mean over directions. In the worst one, half of the heat is carried by modes that hold 0.22% of the heat capacity, and the carriers' velocities have a median component that way of 1.6 km/s, and their lifetimes a median of 0.03 ps. In the best, those are 0.15%, 1.6 km/s and 0.05 ps.", "By frequency, in steps of 200 cm⁻¹ from zero, the shares of the heat are 74, 12, 0, 3, 0, 0, 1, 2 and 8%. By branch, counted from the lowest at each wavevector, the first 6 carry 25, 30, 17, 0, 0 and 0%, and the other 69 together 28%.", "These are the 8 modes with the largest shares of the heat on this mesh of 210 wavevectors, each with its number of equivalent wavevectors, its frequency, speed and lifetime, and their joint share: branch 3 at q = (0, 0, 1/7), ×2, 35 cm⁻¹, 4.3 km/s, 0.07 ps, 7.8%; branch 2 at q = (0, 1/5, 0), ×2, 27 cm⁻¹, 2.8 km/s, 0.09 ps, 6.2%; branch 1 at q = (1/3, 1/5, 0), ×4, 27 cm⁻¹, 2.0 km/s, 0.10 ps, 5.7%; branch 2 at q = (1/3, 0, 0), ×2, 26 cm⁻¹, 2.4 km/s, 0.09 ps, 4.3%; branch 2 at q = (0, 1/5, 1/7), ×4, 30 cm⁻¹, 2.5 km/s, 0.05 ps, 4.3%; branch 3 at q = (1/3, 0, 0), ×2, 51 cm⁻¹, 3.9 km/s, 0.03 ps, 3.6%; branch 2 at q = (1/3, 1/5, 0), ×4, 31 cm⁻¹, 2.1 km/s, 0.06 ps, 3.6%; branch 2 at q = (0, 0, 1/7), ×2, 18 cm⁻¹, 2.0 km/s, 0.14 ps, 3.5%. The modes nearest Γ also stand for the longer waves that the mesh misses, so their shares, and those of the lowest frequencies, depend on the mesh. The four-phonon rates are sampled at random, so the lifetime and share of a mode that is scattered mostly that way can be far off.", "It would be 5% higher without four-phonon scattering, the same with one isotope of each element, and the same by relaxation times. Tunnelling between modes gives 100% of it, or 2.9 W/(m K), which is left out of the shares of the heat above. In grains of 100 nm, whose walls scatter every phonon, it is 2.93 W/(m K), or 100% as much. That includes 2.9 W/(m K) of tunnelling, which was calculated again with the walls' scattering added to the modes' widths. Of the heat in those grains, tunnelling aside, half is carried below 35 cm⁻¹ and nine tenths below 1397, and the lowest three branches carry 71%. With tunnelling, the conductivity within such a grain is 1.97 W/(m K) along a, 3.66 along b and 2.28 along c. Tunnelling isn't calculated again for the mean values without four-phonon scattering and with one isotope of each element, but is held at 2.9 W/(m K).", "By the fitted force constants, the lowest optical mode at Γ is 71 cm⁻¹, moving the atoms mostly along a, with 56% of its kinetic energy on N, 13% on C (12% on C2), 12% on Eu and 11% on H; and the lowest mode of the waves that double the cell, at q = (0, 0, 1/2), is 36 cm⁻¹, with 32% of its kinetic energy on Eu, 32% on O (14% on O3 and 12% on O4) and 21% on C (16% on C3). Under 40 cm⁻¹ the fit can be off by tens of cm⁻¹, and can hide a weak instability. A mode can be low because its atoms are heavy, so these shares needn't show which atom is held most loosely.", "At 600 K its phonons are strongly damped. Heat then also shifts their frequencies, which is left out, and can change the value by a third or more. The widths and the four-phonon share may be too high, and the conductivity too low, since the crystal has stiff bonds, with phonons up to 3556 cm⁻¹, and where such bonds swing, as in a molecular ion, this method can overstate four-phonon scattering. Hydrogen's zero-point motion is large, and its effect on the force constants is left out. In our test, r²SCAN gave LiH 1.5 times its measured conductivity, and NaH 3 times a pressed pellet's.", "A separate calculation of its harmonic spectrum, by frozen waves, found no imaginary mode at its own wavevectors.", "The remaining notes are on the crystal's structure and ground state.", "Its Eu has a moment of about 6 μB, which marks it as trivalent, or nearly so. The real trivalent ion has no moment in its ground state, since its orbital moment, which is left out here, cancels its spin. r²SCAN also puts its one empty majority-spin 4f level at or just above the Fermi level, which closes any real gap or makes it far too narrow.", "The magnetic order is undecided, since the lowest states are too close to rank with confidence.", "The gap depends on the order: in r²SCAN and on the same k-points, another state, with opposed spins and no net moment, has a gap that is 0.06 eV wider."]}, "run_times": {"this_property": ["Drawing of randomly displaced supercells: 6 s on 4 vCPUs (AMD EPYC).", "r²SCAN single point, 146 runs (spin-polarised): from 10 s (75 atoms, 9 k-points) to 68 s (125 atoms, 16 k-points) on 16 vCPUs, summing to 74 min.", "PBEsol+U single point, 2 runs (25 atoms, 48 k-points, spin-polarised): 26 to 28 s each on 4 vCPUs (AMD EPYC).", "PBEsol+U single point (25 atoms, 150 k-points, spin-polarised): 23 s on 16 vCPUs (Intel Xeon).", "PBEsol+U search for the lowest filling of the orbitals (25 atoms, 12 k-points, spin-polarised, light settings): 45 s on 4 vCPUs (AMD EPYC).", "PBEsol+U relaxation (25 atoms, 48 k-points, spin-polarised, 9 steps): 35 s on 16 vCPUs (AMD EPYC).", "PBEsol+U single point with band energies, 2 runs (25 atoms, 150 k-points, spin-polarised): 14 s (bands at 19 k-points) and 25 s (bands at 90 k-points) on 16 vCPUs (AMD EPYC).", "PBEsol+U DFPT permittivity and Born charges with their ground state (25 atoms, 60 k-points, 96-point k-mesh for the field's response in a reduced basis, 192-point k-mesh for the sum of the electric susceptibility, spin-polarised): 3.4 min on 16 vCPUs (AMD EPYC).", "phono3py and FourPhonon, phonon Boltzmann transport with three-phonon scattering and randomly sampled four-phonon processes, after a fit of force constants to given forces (25 atoms, 210 three-phonon q-points): 27 min on 16 vCPUs (AMD EPYC).", "Together these used 28 vCPU-hours."]}}